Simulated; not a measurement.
{"material": "LaScO₃/BaTiO₃ on LaScO₃(001)", "family": "junctions of perovskite oxides", "design": {"substrate": "LaScO3", "face": "001", "first": "LaScO3", "second": "BaTiO3"}, "junction": "LaScO₃/BaTiO₃ on LaScO₃(001)", "structure": "perovskite", "substrate": "LaScO₃", "face": "(001)", "method": {"program": "dft", "version": "0.2.0 for most permittivities and relaxations of superlattices", "settings": "PAW at 520 eV. Each layer is relaxed in r²SCAN as a strained bulk crystal. Its band edges are those of a dielectric-dependent hybrid, which is PBE0 with its share of exact exchange set once to the inverse of the layer's electronic permittivity in r²SCAN. r²SCAN adds the shifts from a finer k-mesh and from spin–orbit coupling. The potentials at the atoms of an r²SCAN superlattice line up the two layers, whose middles are held while the interfaces relax, and the barriers are the mean of its two interfaces'."}, "check_against_measurements": {"summary": "The barrier for holes was compared with five measured junctions (Schafranek et al., 2011; Treske et al., 2015; Baniecki et al., 2017; Kim et al., 2019; Hoffmann et al., 2026), which are too few for a verdict. Two of the five are photoemission values that their authors think 0.3 and 0.4 eV too small, and two more junctions were left out since laboratories disagree. Its mean error was 0.58 eV in a value, more than the measured values' mean size of 0.34 eV, and 0.43 eV in a change between two junctions, which beats predicting no change (0.73 eV) only through one of the five. Two barriers calculated as 1.1 eV were measured as 0.16 and 0.30 eV, and one calculated as −0.54 eV as 0.15 eV. HSE06, which hadn't been chosen beforehand, did better on the same five, with 0.37 eV in a value and 0.16 eV in a change. The barrier for electrons did worse than predicting no change, with a mean error of 1.2 eV on six junctions, whose values were derived from valence offsets and gaps, or from tunnelling fits that their authors call underestimates (Kim et al., 2017 and 2019; Cho et al., 2021). Alloys and the gaps are unchecked.", "properties": {"barrier for holes": {"bar": "missed, with too few cases, an error in a change of 0.43 eV, against a bar of 0.35 and 0.73 for predicting no change, and an error in a value of 0.58 eV, against a bar of 0.17", "least_change_taken_as_resolved": "0.75 eV"}}, "failed": {"barrier for electrons": "an error in a change of 0.83 eV, against a bar of 0.13 and 0.27 for predicting no change"}}, "warnings": "An alloy is one small ordered cell, the interfaces are undoped, and the atoms don't vibrate. Whether a layer could be grown, or would relax its strain, separate or take another structure, is untested. Each bulk layer keeps a centre of inversion, so a ferroelectric is calculated unpolarised. The superlattice's free planes can polarise. In five junctions with a titanate, barring their moves in the plane changed the r²SCAN line-up by up to 0.05 eV. Relaxed in the DFT code's r²SCAN, eleven alloys' lattice constants lay from 0.1% below to 0.8% above the interpolated ones, so an alloy's strains can be out by that much. Two B cations in equal amounts are in rock-salt order, whose gap may be far from a random alloy's. The layers share an AO plane at one interface and a BO₂ plane at the other, and the barriers are the mean of the two. Those planes leave no charge even where the cations' valences differ, so any electron gas is left out.", "definitions": "The barrier for electrons is the second layer's conduction edge less the first's, and that for holes is the first's valence edge less the second's. Of the four methods, the last is the result, and the only one that the check against measurements speaks of. The substrate only sets the lattice in the plane. Strain is positive under tension, against a lattice that in an alloy is interpolated linearly between calculated ones.", "barriers_from_the_first_layer_into_the_second_eV": {"r²SCAN": {"electrons": -2.287, "holes": -0.076}, "HSE06": {"electrons": -2.587, "holes": -0.063}, "dielectric-dependent hybrid": {"electrons": -2.712, "holes": -0.352}, "that hybrid with spin–orbit coupling": {"electrons": -2.723, "holes": -0.345}}, "calculated_alignment": "straddling (type I)", "layers": [{"material": "LaScO₃", "is_an_ordered_model_of_an_alloy": false, "strains_along_the_cell_vectors_in_the_plane_percent": [0.0, 0.0], "principal_strains_in_the_plane_percent": [0.0, 0.0], "strain_along_the_growth_percent": -0.12, "mean_bonds_A": {"Sc–O": 2.104}, "mean_B_O_B_angles_degrees": {"in the plane": 149.3, "across the plane": 147.5}, "electronic_permittivity_r2scan": 4.64, "share_of_exact_exchange": 0.216, "orbitals_of_the_edges_r2scan": {"valence": {"O 2p": 0.96, "La 5p": 0.011, "La 5d": 0.019, "La 4f": 0.006}, "conduction": {"O 2p": 0.022, "Sc 3d": 0.63, "La 5d": 0.099, "La 4f": 0.249}}, "gap_eV": {"r²SCAN": 4.437, "HSE06": 5.776, "dielectric-dependent hybrid": 6.172, "that hybrid with spin–orbit coupling": 6.168}, "structure_before_relaxing_A": {"symbols": ["O", "O", "O", "O", "O", "O", "O", "O", "O", "O", "O", "O", "Sc", "Sc", "Sc", "Sc", "La", "La", "La", "La"], "cell": [[5.733, 0.0, 0.0], [0.0, 5.733, 0.0], [0.0, 0.0, 8.107]], "positions": [[1.289925, 1.576575, -0.202692], [4.156425, 1.289925, 0.202692], [1.576575, 4.443075, -0.202692], [4.443075, 4.156425, 0.202692], [0.286626, 0.0, 2.02675], [2.579874, 2.8665, 2.02675], [1.289925, 1.576575, 4.256192], [4.156425, 1.289925, 3.850808], [1.576575, 4.443075, 4.256192], [4.443075, 4.156425, 3.850808], [-0.286626, 0.0, 6.08025], [3.153126, 2.8665, 6.08025], [0.0, 0.0, 0.0], [2.8665, 2.8665, 0.0], [0.0, 0.0, 4.0535], [2.8665, 2.8665, 4.0535], [2.8665, 0.0, 2.02675], [0.0, 2.8665, 2.02675], [2.8665, 0.0, 6.08025], [0.0, 2.8665, 6.08025]]}, "structure_after_relaxing_A": {"symbols": ["O", "O", "O", "O", "O", "O", "O", "O", "O", "O", "O", "O", "Sc", "Sc", "Sc", "Sc", "La", "La", "La", "La"], "cell": [[5.733, 0.0, 0.0], [0.0, 5.733, 0.0], [0.0, 0.0, 8.097501]], "positions": [[1.182107, 1.69116, 7.6738], [4.048607, 1.17534, 0.423701], [1.684393, 4.55766, 7.6738], [4.550893, 4.04184, 0.423701], [0.56364, 0.175148, 2.024375], [2.30286, 3.041648, 2.024375], [1.182107, 1.69116, 4.472452], [4.048607, 1.17534, 3.625049], [1.684393, 4.55766, 4.472452], [4.550893, 4.04184, 3.625049], [5.16936, -0.175148, 6.073126], [3.43014, 2.691352, 6.073126], [0.0, 0.0, -0.0], [2.8665, 2.8665, -0.0], [0.0, 0.0, 4.048751], [2.8665, 2.8665, 4.048751], [2.921745, -0.229547, 2.024375], [-0.055245, 2.636953, 2.024375], [2.811255, 0.229547, 6.073126], [0.055245, 3.096047, 6.073126]]}}, {"material": "BaTiO₃", "is_an_ordered_model_of_an_alloy": false, "strains_along_the_cell_vectors_in_the_plane_percent": [1.49, 1.49], "principal_strains_in_the_plane_percent": [1.49, 1.49], "strain_along_the_growth_percent": -1.02, "mean_bonds_A": {"Ti–O": 2.01}, "mean_B_O_B_angles_degrees": {"in the plane": 180.0, "across the plane": 180.0}, "electronic_permittivity_r2scan": 6.07, "share_of_exact_exchange": 0.165, "orbitals_of_the_edges_r2scan": {"valence": {"O 2p": 0.999}, "conduction": {"Ti 3d": 1.0}}, "gap_eV": {"r²SCAN": 2.074, "HSE06": 3.125, "dielectric-dependent hybrid": 3.108, "that hybrid with spin–orbit coupling": 3.1}, "structure_before_relaxing_A": {"symbols": ["O", "O", "O", "O", "O", "O", "O", "O", "O", "O", "O", "O", "Ti", "Ti", "Ti", "Ti", "Ba", "Ba", "Ba", "Ba"], "cell": [[5.733, 0.0, 0.0], [0.0, 5.733, 0.0], [0.0, 0.0, 7.917569]], "positions": [[1.289925, 1.576575, -0.197961], [4.156425, 1.289925, 0.197961], [1.576575, 4.443075, -0.197961], [4.443075, 4.156425, 0.197961], [0.286618, 0.0, 1.979392], [2.579882, 2.8665, 1.979392], [1.289925, 1.576575, 4.156746], [4.156425, 1.289925, 3.760823], [1.576575, 4.443075, 4.156746], [4.443075, 4.156425, 3.760823], [-0.286618, 0.0, 5.938176], [3.153118, 2.8665, 5.938176], [0.0, 0.0, 0.0], [2.8665, 2.8665, 0.0], [0.0, 0.0, 3.958784], [2.8665, 2.8665, 3.958784], [2.8665, 0.0, 1.979392], [0.0, 2.8665, 1.979392], [2.8665, 0.0, 5.938176], [0.0, 2.8665, 5.938176]]}, "structure_after_relaxing_A": {"symbols": ["O", "O", "O", "O", "O", "O", "O", "O", "O", "O", "O", "O", "Ti", "Ti", "Ti", "Ti", "Ba", "Ba", "Ba", "Ba"], "cell": [[5.733, 0.0, 0.0], [0.0, 5.733, 0.0], [0.0, 0.0, 7.906495]], "positions": [[1.433341, 1.433283, 7.906348], [4.299841, 1.433217, 0.000146], [1.433159, 4.299783, 7.906348], [4.299659, 4.299717, 0.000146], [0.000223, -2e-05, 1.976624], [2.866277, 2.86648, 1.976624], [1.433341, 1.433283, 3.953394], [4.299841, 1.433217, 3.953101], [1.433159, 4.299783, 3.953394], [4.299659, 4.299717, 3.953101], [5.732777, 2e-05, 5.929871], [2.866723, 2.86652, 5.929871], [0.0, 0.0, 0.0], [2.8665, 2.8665, 0.0], [-0.0, 0.0, 3.953247], [2.8665, 2.8665, 3.953247], [2.866505, -1e-05, 1.976624], [-5e-06, 2.86649, 1.976624], [2.866495, 1e-05, 5.929871], [5e-06, 2.86651, 5.929871]]}}], "superlattice": {"thicknesses_A": {"BaTiO₃": 21.7, "LaScO₃": 26.3}, "atoms_held": [1, 3, 6, 8, 11, 14, 17, 20, 23, 26, 29, 31, 34, 36, 39, 42, 45, 48, 51, 53, 56, 59, 63, 66, 70, 73, 76, 79, 82, 85, 89, 92, 95, 98, 102, 105, 108, 111, 115, 118], "structure_before_relaxing_A": {"symbols": ["O", "O", "O", "O", "O", "O", "O", "O", "O", "O", "O", "O", "O", "O", "O", "O", "O", "O", "O", "O", "O", "O", "O", "O", "O", "O", "O", "O", "O", "O", "O", "O", "O", "Ti", "Ti", "Ti", "Ti", "Ti", "Ti", "Ti", "Ti", "Ti", "Ti", "Ti", "Ba", "Ba", "Ba", "Ba", "Ba", "Ba", "Ba", "Ba", "Ba", "Ba", "Ba", "O", "O", "O", "O", "O", "O", "O", "O", "O", "O", "O", "O", "O", "O", "O", "O", "O", "O", "O", "O", "O", "O", "O", "O", "O", "O", "O", "O", "O", "O", "O", "O", "O", "O", "O", "O", "O", "O", "O", "Sc", "Sc", "Sc", "Sc", "Sc", "Sc", "Sc", "Sc", "Sc", "Sc", "Sc", "Sc", "Sc", "La", "La", "La", "La", "La", "La", "La", "La", "La", "La", "La", "La", "La"], "cell": [[5.733, 0.0, 0.0], [0.0, 5.733, 0.0], [0.0, 0.0, 48.059739]], "positions": [[1.433341, 1.433283, 48.059593], [1.433341, 1.433283, 7.906348], [1.433341, 1.433283, 15.812843], [4.299841, 1.433217, 7.906641], [4.299841, 1.433217, 15.813136], [1.433159, 4.299783, 48.059593], [1.433159, 4.299783, 7.906348], [1.433159, 4.299783, 15.812843], [4.299659, 4.299717, 7.906641], [4.299659, 4.299717, 15.813136], [0.000223, 5.73298, 1.976624], [0.000223, 5.73298, 9.883119], [0.000223, 5.73298, 17.789614], [2.866277, 2.86648, 1.976624], [2.866277, 2.86648, 9.883119], [2.866277, 2.86648, 17.789614], [1.433341, 1.433283, 3.953394], [1.433341, 1.433283, 11.859889], [1.433341, 1.433283, 19.766384], [4.299841, 1.433217, 3.953101], [4.299841, 1.433217, 11.859596], [4.299841, 1.433217, 19.766091], [1.433159, 4.299783, 3.953394], [1.433159, 4.299783, 11.859889], [1.433159, 4.299783, 19.766384], [4.299659, 4.299717, 3.953101], [4.299659, 4.299717, 11.859596], [4.299659, 4.299717, 19.766091], [5.732777, 2e-05, 5.929871], [5.732777, 2e-05, 13.836366], [2.866723, 2.86652, 5.929871], [2.866723, 2.86652, 13.836366], [2.866723, 2.86652, 21.742861], [-0.0, -0.0, 0.0], [-0.0, -0.0, 7.906495], [-0.0, -0.0, 15.81299], [2.8665, 2.8665, 7.906495], [2.8665, 2.8665, 15.81299], [-0.0, -0.0, 3.953247], [-0.0, -0.0, 11.859742], [-0.0, -0.0, 19.766237], [2.8665, 2.8665, 3.953247], [2.8665, 2.8665, 11.859742], [2.8665, 2.8665, 19.766237], [2.866505, 5.73299, 1.976624], [2.866505, 5.73299, 9.883119], [2.866505, 5.73299, 17.789614], [5.732995, 2.86649, 1.976624], [5.732995, 2.86649, 9.883119], [5.732995, 2.86649, 17.789614], [2.866495, 1e-05, 5.929871], [2.866495, 1e-05, 13.836366], [5e-06, 2.86651, 5.929871], [5e-06, 2.86651, 13.836366], [5e-06, 2.86651, 21.742861], [1.182107, 1.69116, 23.343535], [1.182107, 1.69116, 31.441036], [1.182107, 1.69116, 39.538537], [4.048607, 1.17534, 24.190937], [4.048607, 1.17534, 32.288438], [4.048607, 1.17534, 40.385939], [4.048607, 1.17534, 0.423701], [1.684393, 4.55766, 23.343535], [1.684393, 4.55766, 31.441036], [1.684393, 4.55766, 39.538537], [4.550893, 4.04184, 24.190937], [4.550893, 4.04184, 32.288438], [4.550893, 4.04184, 40.385939], [4.550893, 4.04184, 0.423701], [0.56364, 0.175148, 25.791611], [0.56364, 0.175148, 33.889112], [0.56364, 0.175148, 41.986613], [2.30286, 3.041648, 25.791611], [2.30286, 3.041648, 33.889112], [2.30286, 3.041648, 41.986613], [1.182107, 1.69116, 28.239688], [1.182107, 1.69116, 36.337189], [1.182107, 1.69116, 44.43469], [4.048607, 1.17534, 27.392285], [4.048607, 1.17534, 35.489786], [4.048607, 1.17534, 43.587287], [1.684393, 4.55766, 28.239688], [1.684393, 4.55766, 36.337189], [1.684393, 4.55766, 44.43469], [4.550893, 4.04184, 27.392285], [4.550893, 4.04184, 35.489786], [4.550893, 4.04184, 43.587287], [5.16936, 5.557852, 21.742861], [5.16936, 5.557852, 29.840362], [5.16936, 5.557852, 37.937863], [5.16936, 5.557852, 46.035364], [3.43014, 2.691352, 29.840362], [3.43014, 2.691352, 37.937863], [3.43014, 2.691352, 46.035364], [-0.0, -0.0, 23.767236], [-0.0, -0.0, 31.864737], [-0.0, -0.0, 39.962238], [2.8665, 2.8665, 23.767236], [2.8665, 2.8665, 31.864737], [2.8665, 2.8665, 39.962238], [2.8665, 2.8665, -0.0], [-0.0, -0.0, 27.815987], [-0.0, -0.0, 35.913488], [-0.0, -0.0, 44.010989], [2.8665, 2.8665, 27.815987], [2.8665, 2.8665, 35.913488], [2.8665, 2.8665, 44.010989], [2.921745, 5.503453, 25.791611], [2.921745, 5.503453, 33.889112], [2.921745, 5.503453, 41.986613], [5.677755, 2.636953, 25.791611], [5.677755, 2.636953, 33.889112], [5.677755, 2.636953, 41.986613], [2.811255, 0.229547, 21.742861], [2.811255, 0.229547, 29.840362], [2.811255, 0.229547, 37.937863], [2.811255, 0.229547, 46.035364], [0.055245, 3.096047, 29.840362], [0.055245, 3.096047, 37.937863], [0.055245, 3.096047, 46.035364]]}, "structure_after_relaxing_A": {"symbols": ["O", "O", "O", "O", "O", "O", "O", "O", "O", "O", "O", "O", "O", "O", "O", "O", "O", "O", "O", "O", "O", "O", "O", "O", "O", "O", "O", "O", "O", "O", "O", "O", "O", "Ti", "Ti", "Ti", "Ti", "Ti", "Ti", "Ti", "Ti", "Ti", "Ti", "Ti", "Ba", "Ba", "Ba", "Ba", "Ba", "Ba", "Ba", "Ba", "Ba", "Ba", "Ba", "O", "O", "O", "O", "O", "O", "O", "O", "O", "O", "O", "O", "O", "O", "O", "O", "O", "O", "O", "O", "O", "O", "O", "O", "O", "O", "O", "O", "O", "O", "O", "O", "O", "O", "O", "O", "O", "O", "O", "Sc", "Sc", "Sc", "Sc", "Sc", "Sc", "Sc", "Sc", "Sc", "Sc", "Sc", "Sc", "Sc", "La", "La", "La", "La", "La", "La", "La", "La", "La", "La", "La", "La", "La"], "cell": [[5.733, 0.0, 0.0], [0.0, 5.733, 0.0], [0.0, 0.0, 48.059739]], "positions": [[1.354633, 1.423948, 47.681118], [1.433341, 1.433283, 7.906348], [1.359231, 1.39748, 15.81862], [4.299841, 1.433217, 7.906641], [4.232205, 1.474301, 15.842049], [1.422712, 4.38577, 47.67325], [1.433159, 4.299783, 7.906348], [1.362403, 4.33904, 15.808264], [4.299659, 4.299717, 7.906641], [4.233325, 4.264383, 15.835618], [0.114664, 5.712536, 1.925873], [0.000223, 5.73298, 9.883119], [-0.005983, 5.716667, 17.813721], [2.771794, 2.829895, 2.032157], [2.866277, 2.86648, 9.883119], [2.769963, 2.879444, 17.787796], [1.39968, 1.36743, 3.978586], [1.433341, 1.433283, 11.859889], [1.404848, 1.362928, 19.88887], [4.353062, 1.358119, 3.909984], [4.299841, 1.433217, 11.859596], [4.248965, 1.471479, 19.682834], [1.455033, 4.248712, 3.979243], [1.433159, 4.299783, 11.859889], [1.397345, 4.372278, 19.917387], [4.259885, 4.240366, 3.914062], [4.299659, 4.299717, 11.859596], [4.196222, 4.306654, 19.759972], [5.721404, -0.019195, 5.932676], [5.732777, 2e-05, 13.836366], [2.877057, 2.843192, 5.949354], [2.866723, 2.86652, 13.836366], [2.998736, 2.702801, 21.677807], [-0.074969, 0.0403, -0.062192], [0.0, 0.0, 7.906495], [0.138557, -0.000795, 15.819932], [2.8665, 2.8665, 7.906495], [3.0003, 2.869964, 15.827864], [0.019945, 0.136701, 3.947756], [0.0, 0.0, 11.859742], [0.105249, 0.018405, 19.799699], [2.846782, 3.015086, 3.934742], [2.8665, 2.8665, 11.859742], [3.016438, 2.886791, 19.78747], [2.868105, 5.772741, 1.970864], [2.866505, 5.73299, 9.883119], [2.906011, 5.740788, 17.785879], [5.718693, 2.906297, 1.973586], [5.732995, 2.86649, 9.883119], [5.787231, 2.87339, 17.799985], [2.873633, 0.027613, 5.947614], [2.866495, 1e-05, 13.836366], [-0.006721, 2.891891, 5.947596], [5e-06, 2.86651, 13.836366], [0.041114, 2.921394, 21.776929], [1.230997, 1.657654, 23.64116], [1.182107, 1.69116, 31.441036], [1.183629, 1.688474, 39.539519], [4.075827, 1.155538, 24.039836], [4.048607, 1.17534, 32.288438], [4.052134, 1.179779, 40.394721], [4.342899, 1.371819, 0.034853], [1.832883, 4.649001, 23.408133], [1.684393, 4.55766, 31.441036], [1.68163, 4.555818, 39.53704], [4.58427, 4.033556, 24.158452], [4.550893, 4.04184, 32.288438], [4.546144, 4.046377, 40.397752], [4.367991, 4.32729, 0.02288], [0.540267, 0.100355, 25.819437], [0.56364, 0.175148, 33.889112], [0.558276, 0.170091, 41.984348], [2.345584, 3.080382, 25.81096], [2.30286, 3.041648, 33.889112], [2.303979, 3.041013, 41.978202], [1.190071, 1.691366, 28.220984], [1.182107, 1.69116, 36.337189], [1.123241, 1.734785, 44.39515], [4.06062, 1.1806, 27.362482], [4.048607, 1.17534, 35.489786], [4.015837, 1.132197, 43.623425], [1.68698, 4.550311, 28.266544], [1.684393, 4.55766, 36.337189], [1.735153, 4.599901, 44.404591], [4.568524, 4.031685, 27.413834], [4.550893, 4.04184, 35.489786], [4.584646, 4.001758, 43.649319], [5.39966, 5.749935, 21.675937], [5.167033, 5.562797, 29.847185], [5.16936, 5.557852, 37.937863], [5.294094, 5.636519, 46.031722], [3.437483, 2.683129, 29.845572], [3.43014, 2.691352, 37.937863], [3.328992, 2.711118, 45.989531], [0.081314, -0.033126, 23.80425], [0.0, 0.0, 31.864737], [-0.001723, -0.000184, 39.958889], [2.853445, 2.854921, 23.8105], [2.8665, 2.8665, 31.864737], [2.866713, 2.866418, 39.957934], [2.873146, 2.911079, -0.06434], [0.000364, -0.009811, 27.824935], [0.0, 0.0, 35.913488], [0.023342, -0.011624, 44.000426], [2.887268, 2.877826, 27.826112], [2.8665, 2.8665, 35.913488], [2.838658, 2.848851, 43.994919], [2.934792, 5.52328, 25.745745], [2.921745, 5.503453, 33.889112], [2.920683, 5.495977, 41.989362], [5.71667, 2.626084, 25.797741], [5.677755, 2.636953, 33.889112], [5.675084, 2.629145, 41.994743], [2.93618, 0.153701, 21.754394], [2.811456, 0.229078, 29.840309], [2.811255, 0.229547, 37.937863], [2.84793, 0.153105, 46.058747], [0.06382, 3.095647, 29.833892], [0.055245, 3.096047, 37.937863], [-0.014484, 3.016835, 46.058144]]}}, "run_times": ["r²SCAN relaxation of a strained layer in the DFT code, 4 runs (20 atoms): 23 to 60 s each on 16 vCPUs (AMD EPYC, Intel Xeon).", "r²SCAN bands and permittivity of a strained layer in the DFT code, 2 runs (20 atoms): 61 to 93 s each on 16 vCPUs (AMD EPYC, Intel Xeon).", "r²SCAN, HSE06, dielectric-dependent hybrid and spin–orbit levels of a strained layer in the DFT code, 2 runs (20 atoms): 133 to 198 s each on 16 vCPUs (AMD EPYC).", "r²SCAN relaxation of the superlattice (120 atoms): 280 s on 16 vCPUs (AMD EPYC)."]}